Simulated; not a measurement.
{"formula": "Tl5Po2Cl", "space_group": "I4/mcm", "property": "electric field gradients and quadrupole couplings", "method": {"name": "r²SCAN+rVV10", "program": "dft", "known_error": "In our tests on 74 crystals, 83 quadrupole couplings of various elements lay typically 10% from the measured ones, and within 25% four times in five, though small ones can be far off."}, "notes": ["The gradients are for atoms at rest. Vzz is the tensor's principal value of largest size. A coupling is the size of eQVzz/h, for the isotope's tabulated quadrupole moment Q (Stone, IAEA, INDC(NDS)-0833, 2021). A site's number counts its element's sites in the structure's order.", "Spin–orbit coupling is left out, which can move the gradients at and beside Tl and Po. In our tests it moved some heavy elements' by next to nothing, and Bi's in Bi₂Se₃ by over half.", "We haven't compared a gradient at Tl1, Tl2 and Po with measurement, so the known error doesn't cover it.", "The remaining notes are on the crystal's structure and ground state.", "Nearly all the compounds of Po from which the hull is built are copies of like elements' compounds, so a missing competing phase is likelier than usual.", "Without spin–orbit coupling, the gap in r²SCAN+rVV10 of a compound of Pb, Bi or Po can be far wider than the real one, as it is in PbTe and Bi₂Te₃."], "caution": "Some of these results are doubtful; see the notes after them.", "structure": {"cell": {"a": 9.139, "c": 12.647}, "sites": [["Tl", "4c", 0, 0, 0], ["Tl", "16l", 0.1488, 0.6488, 0.1595], ["Po", "8h", 0.3457, 0.8457, 0], ["Cl", "4a", 0, 0, 0.25]], "relaxed_in": "r²SCAN+rVV10", "starting_structure": "a guess, made by putting other elements into another crystal's structure, with its cell estimated from like compounds, by learned potentials and a fit to DFT's volumes"}, "values": {"sites": {"Tl1": {"Vzz_1e21_V_per_m2": 13.3, "asymmetry": 0.0}, "Tl2": {"Vzz_1e21_V_per_m2": 15.3, "asymmetry": 0.97}, "Po": {"Vzz_1e21_V_per_m2": 10.8, "asymmetry": 0.29}, "Cl": {"Vzz_1e21_V_per_m2": 1.22, "asymmetry": 0.0, "Vzz_axis": "along c (towards a neighbouring Tl)", "isotope": "35Cl", "quadrupole_coupling_size_MHz": 2.4, "highest_NQR_line_MHz": 1.2}}}, "ground_state": {"method": "r²SCAN+rVV10", "program": "dft", "energy_above_hull_meV_per_atom": 0, "magnetic_order": "none"}, "notes_on_the_results": {"notes": ["By Löwdin's projections, Cl's p orbital along the axis of Vzz holds 1.79 electrons, and the two across it 1.84 each on average. These counts move charge from anions to cations, so they compare only between sites with like neighbours, and to about 0.03 electron. In our tests an imbalance of under 0.2 electron followed the gradient poorly.", "Where the asymmetry is near 1, Vzz's sign and axis say little."]}, "run_times": {"this_property": ["r²SCAN+rVV10 single point with electric field gradients, 2 runs (16 atoms): 26 s (7×7×7 k-mesh) and 27 s (192 k-points) on 16 vCPUs (Intel Xeon).", "r²SCAN+rVV10 single point (16 atoms, 192 k-points): 28 s on 16 vCPUs (Intel Xeon).", "Together these used 22 vCPU-minutes."]}}